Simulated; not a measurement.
{"material": "amorphous SiO₂/largely crystalline HfO₂ with an oxide layer of 50% C and 50% Sr", "family": "dipole layers between amorphous silica and largely crystalline hafnia", "design": {"dopant": "C", "codopant": "Sr", "share": 50}, "added_cations_1e14_per_cm2": {"C": 3.63, "Sr": 3.63}, "method": "Learned potentials made this structure. NEP89 quenched the two films, and PET-MAD relaxed them, and then, with every mass set to 25 u, melted the middle of the stack at 5000 K, held it at 3200 K for 4.5 ps, cooled it to 1400 K in 9 ps and then to 100 K, and relaxed it. r²SCAN at 500 eV (PAW, Γ point, dipole correction) then relaxed it for up to 12 steps, towards 0.12 eV/Å. Atoms tagged 0 stayed where the potentials put them, and those tagged 2 moved as one body. The undoped stacks' and crystalline oxides' values were calculated beforehand in the DFT code, with the same PAW files. A threshold shift is the vacuum step of a blank, which is the same stack with a layer of HfO₂, less this stack's. In trials with C alone, no chain of bonds joined the silica to the hafnia in 12 of 16 cells. The shift of such a cell is that of two separate faces with the oxide between them, and not of a bonded gate stack. About half of the carbon was free CO₂.", "check_against_measurements": "This method missed its check: for six elements, differences between mean shifts were 0.32 V off, where 0.25 was allowed and predicting no change gives 0.44. That supports a large change's direction, and not its size. The other quantities are unchecked. No measured shift was compared for C. Measured with Sr alone, in other stacks: the most negative of five caps of unknown dose (Kirsch et al., Applied Physics Letters, 2008), whose shifts were 0.25 to 0.6 V in size (Sivasubramani et al., VLSI Symposium 2007).", "limits": "There is no silicon channel, gate metal or fixed charge, and the layer was put at the interface by hand. The potentials have no explicit long-range electrostatics. PET-MAD's energies favour large dipoles more than r²SCAN's do, so it probably exaggerates differences between layers. The slab's free faces can set its gap. The melt's height is fixed by an assumed volume for each oxide, which the added thickness mostly repeats.", "note": "This is one small glass. Its step scatters from glass to glass by 0.6 to 1.2 V, depending on the layer, so only the mean of many is a prediction. A state's shares are as the DFT code divides it among the atoms, and another division would give other shares.", "zero_of_the_shifts": "The blank only adds HfO₂ to HfO₂, which should shift nothing, yet its vacuum step lies 0.26 ± 0.05 V from that of the stack with no layer, for an unknown cause. So the zero of these shifts is unsure by about that much, and those from the blank were mostly more negative than the measured ones.", "threshold_shift_of_all_cells_V": {"mean": -0.908, "standard_error": 0.102, "cells": 125, "mean_from_the_stack_with_no_layer": -0.639}, "r2SCAN": {"vacuum_step_hafnia_less_silica_eV": -0.545, "slab_gap_eV": 4.243, "highest_filled_state_shares": {"Si": 0.0, "O": 0.95, "Hf": 0.05, "Sr": 0.01, "C": 0.0}, "lowest_empty_state_shares": {"Si": 0.07, "O": 0.64, "Hf": 0.03, "Sr": 0.19, "C": 0.08}, "threshold_shift_V": -1.476, "largest_force_left_eV_per_angstrom": 0.609, "dopants": {"C": {"effective_coordination_number": 2.71, "oxygen_bond_angstrom": 1.251, "share_of_its_oxygens_on_Si": 0.09, "share_of_its_oxygens_on_Hf": 0.36}, "Sr": {"effective_coordination_number": 5.03, "oxygen_bond_angstrom": 2.497, "share_of_its_oxygens_on_Si": 0.3, "share_of_its_oxygens_on_Hf": 0.45}}, "Si_O_Si_bridges": 47, "oxygens_on_one_Si": 3, "O_O_bonds": 0}, "structure_from_the_learned_potentials": {"cell_angstrom": [10.5, 10.5, 30.0], "elements": "Si O O Si O O Si O O O O O O O O O O O Si Si O Si O O O O Si Si O O Si O O Si Si O Si O Si Si O O O O Si Si O O O O O O O Si Si O O O Si Si Si O O Si O O O Si O O O Si O Hf Hf O Hf O O O Hf O O Hf O O O O O O Hf Hf Hf O O O O Hf O Hf Hf O O Hf Hf O O Hf O Hf Hf O Hf O Hf O Hf O O O O O Hf O O Hf O O O Hf O O O O O O O O O O O Hf O Hf O Sr O Sr C O O O O O C C C O O O O Sr O Sr", "tags": "11011001011100100110111101100100010001010000011110010010001101101000101011122212211221222112121122221112122112222112111122112212112121122122111211111111111111111111", "positions_angstrom": [[4.196, 9.863, 11.647], [3.437, 6.763, 9.886], [6.627, 9.704, 5.542], [9.474, 2.122, 12.076], [7.711, 6.816, 11.993], [6.718, 4.893, 7.736], [4.509, 2.993, 8.449], [5.884, 2.909, 9.308], [7.6, 8.615, 7.834], [9.08, 3.026, 13.282], [5.182, 5.878, 11.717], [7.047, 9.55, 10.283], [5.556, 5.339, 5.398], [1.045, 4.351, 6.059], [4.22, 9.869, 10.03], [8.348, 3.036, 8.399], [1.243, 9.675, 5.673], [7.314, 4.779, 10.335], [1.087, 5.605, 11.892], [0.204, 8.68, 6.449], [2.504, 6.312, 12.238], [8.377, 10.207, 10.96], [4.156, 8.276, 12.048], [0.339, 8.222, 10.706], [4.457, 6.346, 7.518], [9.931, 2.892, 10.678], [3.834, 6.799, 11.441], [7.862, 9.688, 6.619], [9.864, 2.401, 6.362], [1.113, 4.878, 10.449], [4.021, 10.445, 8.558], [7.293, 3.114, 5.951], [2.915, 6.08, 5.425], [0.844, 3.324, 10.016], [3.371, 5.82, 8.581], [4.822, 3.277, 6.869], [7.117, 3.914, 8.979], [9.429, 10.296, 9.752], [1.555, 5.878, 6.315], [6.655, 6.128, 10.973], [3.652, 4.265, 8.998], [3.831, 10.454, 5.438], [1.917, 5.953, 7.896], [3.85, 1.557, 8.648], [6.113, 4.17, 6.397], [1.559, 0.884, 11.293], [6.214, 7.142, 9.75], [10.201, 6.405, 12.195], [5.348, 0.058, 12.487], [1.891, 1.73, 6.291], [5.171, 9.845, 7.577], [2.846, 0.262, 12.095], [8.015, 0.734, 7.107], [0.844, 2.901, 6.795], [9.358, 7.573, 11.344], [9.223, 9.119, 5.941], [2.683, 10.059, 7.723], [0.941, 3.118, 8.409], [0.272, 9.383, 9.586], [7.351, 8.225, 9.348], [2.395, 0.167, 6.236], [1.0, 4.424, 13.044], [8.861, 9.046, 12.052], [8.362, 2.306, 6.928], [1.415, 10.473, 9.979], [4.749, 7.971, 5.519], [0.517, 7.113, 6.057], [4.431, 6.442, 5.904], [8.725, 7.477, 9.815], [0.293, 8.938, 8.056], [1.985, 2.397, 10.8], [5.069, 9.499, 5.978], [4.876, 8.906, 15.439], [6.525, 2.08, 20.371], [8.851, 7.287, 19.0], [3.622, 9.098, 22.782], [4.739, 7.35, 23.071], [6.104, 0.347, 24.543], [10.169, 7.3, 20.952], [3.62, 5.604, 22.782], [4.737, 0.349, 23.068], [2.126, 7.035, 20.139], [7.492, 3.884, 20.648], [7.403, 9.092, 24.172], [3.622, 2.101, 22.78], [7.485, 7.258, 20.658], [8.872, 5.596, 22.783], [6.148, 2.093, 22.585], [8.547, 0.343, 24.594], [10.228, 5.571, 18.893], [0.848, 5.541, 20.503], [2.154, 9.097, 24.176], [3.71, 3.7, 19.315], [3.298, 3.851, 24.595], [2.671, 9.395, 19.605], [4.646, 5.637, 19.049], [8.547, 3.841, 24.592], [4.737, 3.852, 23.068], [8.552, 7.345, 24.6], [7.399, 2.092, 24.169], [3.984, 0.365, 19.09], [10.332, 8.77, 18.803], [3.425, 1.147, 15.043], [2.151, 2.099, 24.171], [3.861, 7.528, 19.344], [0.855, 3.85, 24.544], [8.874, 9.092, 22.782], [0.896, 8.946, 20.395], [1.631, 1.606, 16.278], [9.991, 7.344, 23.074], [9.987, 3.844, 23.069], [0.902, 9.088, 22.591], [7.402, 5.594, 24.172], [0.135, 0.339, 20.82], [6.54, 9.126, 20.395], [3.303, 7.352, 24.602], [0.936, 2.206, 20.497], [3.524, 7.744, 16.908], [7.725, 2.267, 18.706], [7.545, 0.344, 20.532], [6.15, 9.091, 22.587], [6.11, 7.345, 24.545], [0.873, 3.321, 17.058], [9.458, 3.886, 16.895], [6.105, 3.848, 24.543], [2.151, 5.6, 24.175], [2.623, 1.772, 19.569], [0.898, 2.093, 22.587], [4.98, 3.844, 20.946], [8.815, 3.909, 18.93], [6.15, 5.595, 22.587], [7.652, 8.847, 18.744], [0.9, 5.593, 22.589], [5.045, 2.168, 18.866], [10.115, 3.802, 20.899], [3.298, 0.351, 24.593], [8.871, 2.092, 22.779], [4.948, 7.433, 20.946], [0.86, 7.344, 24.55], [0.856, 0.349, 24.544], [4.98, 0.351, 20.877], [6.346, 5.55, 20.413], [0.032, 2.434, 18.709], [9.988, 0.344, 23.069], [3.293, 0.353, 17.094], [4.206, 2.13, 13.101], [1.044, 4.412, 15.217], [8.931, 0.236, 18.248], [4.201, 8.352, 16.187], [7.72, 7.026, 15.0], [2.922, 3.94, 14.088], [7.584, 5.556, 18.737], [8.908, 7.234, 16.853], [5.088, 9.099, 18.835], [8.241, 7.808, 15.914], [2.809, 1.042, 16.121], [1.732, 4.254, 14.152], [2.182, 4.014, 20.603], [0.272, 1.053, 12.262], [8.194, 1.115, 11.698], [8.104, 9.071, 15.803], [6.864, 8.787, 13.565], [2.415, 4.183, 17.847], [9.041, 4.9, 14.711]]}, "structure_after_r2SCAN": {"cell_angstrom": [10.5, 10.5, 30.0], "elements": "Si O O Si O O Si O O O O O O O O O O O Si Si O Si O O O O Si Si O O Si O O Si Si O Si O Si Si O O O O Si Si O O O O O O O Si Si O O O Si Si Si O O Si O O O Si O O O Si O Hf Hf O Hf O O O Hf O O Hf O O O O O O Hf Hf Hf O O O O Hf O Hf Hf O O Hf Hf O O Hf O Hf Hf O Hf O Hf O Hf O O O O O Hf O O Hf O O O Hf O O O O O O O O O O O Hf O Hf O Sr O Sr C O O O O O C C C O O O O Sr O Sr", "tags": "11011001011100100110111101100100010001010000011110010010001101101000101011122212211221222112121122221112122112222112111122112212112121122122111211111111111111111111", "positions_angstrom": [[4.31, 9.803, 11.642], [3.426, 6.746, 9.887], [6.627, 9.704, 5.542], [9.578, 1.998, 12.104], [7.733, 6.788, 11.966], [6.718, 4.893, 7.736], [4.509, 2.993, 8.449], [5.89, 2.901, 9.291], [7.6, 8.615, 7.834], [9.127, 2.841, 13.336], [5.188, 5.899, 11.721], [7.15, 9.513, 10.265], [5.556, 5.339, 5.398], [1.045, 4.351, 6.059], [4.326, 9.878, 10.02], [8.348, 3.036, 8.399], [1.243, 9.675, 5.673], [7.298, 4.762, 10.341], [1.104, 5.506, 11.932], [0.204, 8.68, 6.449], [2.522, 6.203, 12.257], [8.467, 10.114, 10.991], [4.006, 8.254, 12.013], [0.382, 8.078, 10.656], [4.457, 6.346, 7.518], [9.961, 2.808, 10.711], [3.806, 6.763, 11.446], [7.862, 9.688, 6.619], [9.864, 2.401, 6.362], [1.138, 4.788, 10.489], [4.021, 10.445, 8.558], [7.293, 3.114, 5.951], [2.915, 6.08, 5.425], [0.859, 3.254, 10.019], [3.371, 5.82, 8.581], [4.822, 3.277, 6.869], [7.117, 3.914, 8.979], [9.566, 10.262, 9.83], [1.555, 5.878, 6.315], [6.65, 6.122, 10.969], [3.652, 4.265, 8.998], [3.831, 10.454, 5.438], [1.917, 5.953, 7.896], [3.85, 1.557, 8.648], [6.113, 4.17, 6.397], [1.731, 0.848, 11.329], [6.228, 7.128, 9.734], [10.218, 6.307, 12.178], [5.567, -0.235, 12.499], [1.891, 1.73, 6.291], [5.171, 9.845, 7.577], [3.094, 0.371, 12.118], [8.015, 0.734, 7.107], [0.844, 2.901, 6.795], [9.403, 7.466, 11.311], [9.223, 9.119, 5.941], [2.683, 10.059, 7.723], [0.941, 3.118, 8.409], [0.372, 9.31, 9.618], [7.391, 8.184, 9.34], [2.395, 0.167, 6.236], [0.981, 4.411, 13.176], [8.952, 8.938, 12.058], [8.362, 2.306, 6.928], [1.576, 10.293, 10.108], [4.749, 7.971, 5.519], [0.517, 7.113, 6.057], [4.431, 6.442, 5.904], [8.75, 7.402, 9.783], [0.293, 8.938, 8.056], [2.019, 2.32, 10.696], [5.069, 9.499, 5.978], [4.887, 7.767, 15.096], [6.958, 1.119, 20.262], [9.291, 6.334, 18.938], [4.042, 8.121, 22.659], [5.159, 6.373, 22.948], [6.524, -0.63, 24.42], [10.595, 6.326, 20.825], [4.04, 4.626, 22.659], [5.157, -0.628, 22.945], [2.578, 6.072, 20.06], [7.926, 2.932, 20.547], [7.822, 8.115, 24.048], [4.042, 1.124, 22.657], [7.916, 6.289, 20.562], [9.292, 4.619, 22.659], [6.568, 1.116, 22.461], [8.966, -0.634, 24.47], [10.695, 4.627, 18.762], [1.3, 4.576, 20.387], [2.574, 8.12, 24.052], [4.162, 2.713, 19.18], [3.718, 2.874, 24.471], [3.121, 8.417, 19.448], [5.092, 4.66, 18.915], [8.966, 2.864, 24.469], [5.156, 2.874, 22.945], [8.971, 6.368, 24.476], [7.819, 1.115, 24.046], [4.443, -0.625, 18.939], [10.812, 7.775, 18.69], [4.194, 0.744, 15.216], [2.571, 1.122, 24.047], [4.299, 6.548, 19.218], [1.275, 2.872, 24.421], [9.293, 8.115, 22.659], [1.363, 7.965, 20.281], [2.157, 0.713, 16.106], [10.41, 6.367, 22.951], [10.406, 2.867, 22.946], [1.322, 8.111, 22.468], [7.822, 4.616, 24.048], [0.598, -0.633, 20.672], [6.961, 8.167, 20.301], [3.723, 6.374, 24.478], [1.402, 1.232, 20.373], [3.76, 6.698, 16.814], [8.197, 1.306, 18.626], [7.967, -0.612, 20.464], [6.57, 8.114, 22.464], [6.53, 6.368, 24.422], [1.31, 2.386, 16.911], [9.886, 2.953, 16.825], [6.525, 2.87, 24.42], [2.571, 4.622, 24.051], [3.092, 0.784, 19.456], [1.318, 1.116, 22.463], [5.412, 2.862, 20.81], [9.278, 2.944, 18.862], [6.569, 4.617, 22.463], [8.127, 7.911, 18.683], [1.319, 4.616, 22.466], [5.504, 1.187, 18.728], [10.557, 2.83, 20.762], [3.717, -0.627, 24.47], [9.291, 1.115, 22.656], [5.377, 6.46, 20.82], [1.28, 6.367, 24.426], [1.276, -0.628, 24.421], [5.406, -0.635, 20.739], [6.778, 4.586, 20.295], [0.524, 1.478, 18.569], [10.407, -0.634, 22.946], [3.769, -0.593, 16.923], [4.856, 1.898, 13.312], [1.437, 3.545, 15.113], [9.446, -0.713, 18.212], [4.333, 7.258, 15.972], [7.918, 6.526, 14.987], [3.013, 3.482, 13.507], [8.049, 4.602, 18.628], [9.284, 6.468, 16.719], [5.54, 8.101, 18.693], [8.574, 7.172, 15.898], [3.402, 0.299, 16.071], [1.894, 3.78, 13.942], [2.625, 3.046, 20.453], [0.427, 1.002, 12.291], [8.292, 1.004, 11.752], [8.542, 8.447, 15.893], [7.104, 8.489, 13.734], [2.875, 3.2, 17.69], [9.406, 4.417, 15.019]]}, "run_times": ["melt and quench of 2 cells with the learned potential PET-MAD, 64 runs (164 atoms): 3,120 to 6,365 s each on 4 vCPUs (AMD EPYC, Intel Xeon).", "r²SCAN relaxation, 126 runs (164 atoms): 110 to 1,113 s each on 16 vCPUs (AMD EPYC, Intel Xeon).", "HSE06 single point, 4 runs (164 atoms): 417 to 576 s each on 16 vCPUs (AMD EPYC)."]}